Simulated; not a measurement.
{"formula": "CuGaO2", "space_group": "Pna2_1", "property": "a calculation that gave no result", "of": {"calculation": "a switching path"}, "method": {"name": "a switching path, for the crystal as relaxed in r²SCAN", "program": "The DFT code for the ground state"}, "notes": ["The remaining notes are on the crystal's structure and ground state.", "r²SCAN binds monovalent Cu in oxides too weakly against divalent Cu and the metal, by about 0.1 eV for each Cu atom in our test against measurement. So it makes Cu₂O unstable against CuO and Cu, though the real one is stable.", "r²SCAN puts Cu's and Ag's filled d levels too high, so such a compound's gap is typically 0.8 to 1.5 eV too narrow, and can close."], "structure": {"cell": {"a": 5.501, "b": 6.617, "c": 5.239}, "sites": [["Cu", "4a", 0.0133, 0.1206, 0], ["Ga", "4a", 0.0801, 0.623, -0.0388], ["O", "4a", 0.0585, 0.6029, 0.6082], ["O", "4a", 0.0998, 0.1545, 0.566]], "relaxed_in": "r²SCAN", "starting_structure": "a calculated one from the Materials Project"}, "ground_state": {"method": "r²SCAN", "program": "dft", "energy_above_hull_meV_per_atom": 174, "magnetic_order": "none"}, "notes_on_the_results": {"notes": ["The reference, a non-polar structure from which the polarisation would be measured, couldn't be relaxed, or changed too far as it relaxed.", "The remaining notes are on the crystal's structure and ground state.", "The crystal lies 174 meV per atom above another structure of this formula, one from the Materials Project in space group R-3m."]}, "run_times": {"this_calculation": ["The learned potential PET-OMat, screening of polarisation-switching paths (16 atoms, 2 paths): 19 s on 4 vCPUs (AMD EPYC).", "r²SCAN relaxation, unconverged (16 atoms, 96 k-points, 40 steps): 5.1 min on 16 vCPUs (Intel Xeon).", "r²SCAN relaxation, 5 runs (16 atoms): from 16 s (100 k-points, 2 steps) to 2.0 min (252 k-points, 12 steps) on 16 vCPUs, summing to 5.3 min.", "r²SCAN single point (16 atoms, 180 k-points): 30 s on 4 vCPUs (Intel Xeon).", "Together these used 2.8 vCPU-hours."]}}